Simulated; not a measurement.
{"material": "amorphous Sn₆₆Si₂₇Zn₇ oxide", "family": "amorphous oxide semiconductors", "design": {"base": "Sn", "second": "Zn", "second_percent": 7, "third": "Si", "third_percent": 27, "fourth": null, "fourth_percent": 0}, "nominal_atomic_percent": {"O": 65.87, "Si": 9.22, "Sn": 22.53, "Zn": 2.39}, "method": "One cell of this glass, which learned potentials quenched from the melt and DFT then relaxed. One cell's values scatter about the glass's. Springs kept the hot anions from pairing. So fast a quench leaves more disorder than a real glass has, and the composition may really crystallise or unmix. VASP then calculated the cells in r²SCAN+rVV10 at one k-point, without spin. A cell counts as relaxed if no force is over 0.15 eV/Å. A learned potential proposes how the ions follow a strain or a field, and directions in which it slides are pinned. That can leave one cell's modulus a fifth too high. The moduli are Voigt's averages, an upper bound. Neighbours are counted within 1.32 times the cation's usual distance to its three nearest anions, and their means are over the cations. The mean bond length averages each kind of bond's median. The formation energy is from the elements' crystals and molecules, whose runs had their own cutoff and k-meshes, with no correction. The electrons' responses are plain r²SCAN's. ε∞ is from our DFT code, by perturbation theory on a 3×3×3 mesh, with the cells as VASP had relaxed them. The ions' part of κ is VASP's, with Born charges from a finite field at one k-point. The spectrum is VASP's, of independent electrons on a 3×3×3 mesh, with the empty bands raised by HSE06's shift. Tauc's line is fitted where α is 30,000 to 200,000 per cm, and no gap is given where it ends well below the cells' lowest transitions. The index is at 633 nm, from our DFT code's ε∞, with that spectrum's dispersion.", "check_against_measurements": {"summary": "Against measurements on dense films and bulk glasses of oxides and oxynitrides, this method's mean error, and its root-mean-square error in a change, were: density 1% low and 5% (45 cases); Young's modulus 18% low and 21% (29 cases); index 1% high and 3% (34 cases); dielectric constant κ 3% low and 37% (76 cases); Tauc gap 13% low and 23% (31 cases, and 1 with no value). Over amorphous materials of all sorts, they were 1% high and 2% for 50 bond lengths, and 1% high and 13% for 53 coordination numbers. No formation energy or thermal conductivity was compared. Those cases had ε∞ from VASP's finite field at one k-point, so the index and κ with our DFT code's ε∞ haven't been compared with measurements.", "properties": {"density": {"bar": "met", "least_change_taken_as_resolved": "12%"}, "Young's modulus": {"bar": "missed, with an error in a change of 21% (23% among films), against a bar of 11% and 64% for predicting no change", "least_change_taken_as_resolved": "26%"}, "refractive index": {"bar": "missed, with an error in a change of 4.1% among films, against a bar of 3.5% and 19% for predicting no change", "least_change_taken_as_resolved": "7%"}, "dielectric constant κ": {"bar": "missed, with an error in a change of 37% (45% among films), against a bar of 15% and 90% for predicting no change", "least_change_taken_as_resolved": "57%"}, "mean bond length": {"bar": "missed, with an error in a change of 2.7% among films, against a bar of 2% and 22% for predicting no change", "least_change_taken_as_resolved": "4%"}, "mean coordination number": {"bar": "missed, with an error in a change of 13% (15% among films), against a bar of 10% and 69% for predicting no change", "least_change_taken_as_resolved": "17%"}}}, "atoms_in_the_cell": {"O": 65, "Si": 9, "Sn": 22, "Zn": 3}, "density_g_per_cm3": 5.226, "youngs_modulus_gpa": 93.35, "mean_coordination": 5.118, "mean_bond_length_angstrom": 1.959, "formation_energy_ev_per_atom": -2.008, "static_dielectric_constant": 11.637, "refractive_index": 1.917, "tauc_gap_ev": 2.877, "bulk_modulus_gpa": 81.221, "shear_modulus_gpa": 35.672, "electronic_dielectric_constant": 3.549, "hse06_gap_between_levels_at_gamma_ev": 2.682, "failures": [], "structure_from_the_learned_potential": {"cubic_cell_side_angstrom": 10.94, "positions_angstrom": {"O": [[6.501, 9.618, 9.889], [6.112, 2.693, 4.406], [1.741, 8.171, 6.463], [6.063, 10.451, 4.563], [7.411, 10.198, 6.876], [7.923, 4.045, 7.419], [3.727, 2.187, 7.605], [2.704, 1.857, 10.426], [9.916, 7.164, 0.214], [0.231, 5.56, 5.472], [3.24, 6.31, 4.331], [9.055, 9.275, 10.531], [3.558, 6.297, 8.095], [9.17, 0.903, 5.26], [7.691, 7.466, 8.76], [0.854, 3.8, 10.88], [1.121, 2.434, 5.969], [8.767, 6.689, 6.415], [0.229, 3.146, 3.141], [8.947, 6.33, 3.753], [10.199, 5.958, 8.736], [1.598, 6.355, 10.639], [1.044, 1.551, 8.494], [0.783, 0.219, 3.977], [9.553, 2.07, 10.418], [3.158, 8.142, 9.758], [4.307, 4.051, 5.914], [0.649, 8.413, 9.243], [0.539, 10.651, 6.425], [5.508, 5.334, 3.439], [10.141, 9.343, 2.056], [1.195, 1.142, 1.479], [0.139, 10.878, 10.256], [5.592, 6.995, 5.615], [5.595, 7.251, 10.31], [10.376, 8.292, 4.995], [9.753, 9.476, 7.83], [7.978, 8.656, 5.002], [8.47, 4.501, 10.347], [7.797, 8.169, 1.679], [6.482, 1.8, 6.651], [9.378, 3.701, 5.088], [5.49, 9.521, 1.348], [7.318, 0.46, 0.705], [10.299, 3.301, 7.812], [4.032, 6.398, 1.219], [1.726, 4.138, 7.929], [4.358, 4.322, 9.615], [0.984, 6.063, 2.982], [4.756, 0.504, 10.747], [5.433, 8.348, 7.861], [3.525, 0.765, 4.808], [1.638, 8.813, 0.851], [3.969, 9.278, 5.966], [2.648, 10.245, 8.243], [7.797, 1.13, 8.745], [5.157, 7.917, 3.278], [5.035, 1.425, 2.324], [9.524, 4.845, 1.581], [6.867, 5.702, 1.111], [7.303, 3.301, 1.71], [1.904, 8.874, 3.806], [5.292, 0.075, 8.036], [3.611, 3.568, 2.076], [3.094, 10.67, 2.272]], "Si": [[1.669, 7.996, 10.462], [6.089, 10.566, 0.202], [9.212, 8.499, 1.035], [0.918, 2.833, 7.5], [7.982, 4.593, 1.004], [6.758, 0.546, 7.637], [6.348, 8.177, 9.202], [4.858, 6.573, 4.24], [8.995, 7.358, 4.964]], "Sn": [[8.538, 2.998, 8.987], [9.557, 7.88, 9.097], [10.646, 5.331, 10.716], [10.771, 1.904, 4.583], [3.676, 4.298, 7.743], [3.83, 6.132, 10.199], [1.068, 10.082, 2.242], [0.612, 1.868, 10.598], [3.761, 0.816, 9.044], [2.191, 10.216, 5.318], [9.418, 9.977, 5.89], [0.607, 10.365, 8.419], [4.883, 10.431, 3.071], [6.057, 8.925, 5.864], [1.374, 7.121, 4.746], [3.233, 1.618, 1.422], [5.582, 3.463, 2.679], [5.942, 7.395, 1.477], [9.689, 5.022, 6.85], [10.331, 4.894, 3.526], [4.681, 2.098, 5.735], [3.377, 8.263, 7.653]], "Zn": [[2.802, 5.431, 2.44], [8.847, 0.252, 10.548], [7.687, 2.909, 5.56]]}}, "structure_relaxed_by_dft": {"cubic_cell_side_angstrom": 10.922, "positions_angstrom": {"O": [[6.549, 9.602, 9.793], [6.094, 2.711, 4.395], [1.713, 8.076, 6.526], [5.976, 10.486, 4.538], [7.412, 10.189, 6.846], [7.908, 4.06, 7.397], [3.729, 2.186, 7.638], [2.709, 1.722, 10.504], [9.9, 7.12, 0.233], [0.235, 5.544, 5.464], [3.232, 6.325, 4.324], [9.041, 9.223, 10.521], [3.582, 6.282, 8.081], [9.164, 0.918, 5.296], [7.7, 7.415, 8.725], [0.887, 3.783, 10.859], [1.111, 2.412, 5.963], [8.735, 6.684, 6.376], [0.302, 3.18, 3.156], [8.931, 6.335, 3.713], [10.21, 5.946, 8.707], [1.595, 6.331, 10.644], [1.04, 1.544, 8.499], [0.73, 0.223, 3.979], [9.557, 2.076, 10.379], [3.155, 8.118, 9.764], [4.31, 4.054, 5.923], [0.652, 8.396, 9.249], [0.567, 10.604, 6.432], [5.506, 5.365, 3.396], [10.107, 9.288, 2.079], [1.105, 1.148, 1.536], [0.139, 10.846, 10.262], [5.609, 7.025, 5.564], [5.59, 7.239, 10.267], [10.352, 8.284, 4.992], [9.736, 9.472, 7.828], [7.952, 8.674, 4.957], [8.478, 4.475, 10.311], [7.756, 8.134, 1.685], [6.48, 1.821, 6.657], [9.359, 3.699, 5.051], [5.44, 9.483, 1.218], [7.413, 0.318, 0.8], [10.271, 3.286, 7.789], [4.031, 6.378, 1.214], [1.712, 4.134, 7.916], [4.319, 4.288, 9.635], [0.965, 6.108, 2.976], [4.975, 0.63, 10.623], [5.425, 8.323, 7.819], [3.442, 0.872, 4.814], [1.638, 8.789, 0.882], [3.922, 9.277, 5.949], [2.657, 10.215, 8.294], [7.751, 1.123, 8.761], [5.122, 7.948, 3.227], [4.996, 1.432, 2.292], [9.514, 4.793, 1.576], [6.853, 5.664, 1.07], [7.276, 3.263, 1.684], [1.881, 8.876, 3.832], [5.251, 0.043, 7.92], [3.56, 3.593, 2.147], [3.062, 10.657, 2.3]], "Si": [[1.668, 7.974, 10.47], [6.167, 10.541, 0.142], [9.183, 8.448, 1.048], [0.912, 2.819, 7.493], [7.974, 4.553, 0.984], [6.739, 0.539, 7.62], [6.357, 8.143, 9.148], [4.845, 6.598, 4.21], [8.955, 7.367, 4.926]], "Sn": [[8.526, 2.979, 8.943], [9.553, 7.862, 9.083], [10.636, 5.3, 10.69], [10.734, 1.932, 4.567], [3.663, 4.288, 7.746], [3.822, 6.12, 10.179], [1.031, 10.048, 2.262], [0.624, 1.851, 10.591], [3.801, 0.799, 9.055], [2.2, 10.268, 5.287], [9.415, 9.963, 5.881], [0.624, 10.339, 8.421], [4.916, 10.372, 2.95], [6.027, 8.959, 5.838], [1.364, 7.13, 4.771], [3.121, 1.666, 1.563], [5.568, 3.471, 2.667], [5.922, 7.356, 1.442], [9.676, 5.032, 6.836], [10.325, 4.906, 3.513], [4.679, 2.098, 5.747], [3.362, 8.253, 7.652]], "Zn": [[2.769, 5.46, 2.454], [8.91, 0.236, 10.565], [7.656, 2.944, 5.554]]}}, "run_times": ["melt and quench on the learned potential PET-MAD-S 1.6, 6 runs (97 to 100 atoms): 6,099 to 15,128 s each on 4 vCPUs (AMD EPYC).", "r²SCAN response to a field in our DFT code, 4 runs (97 to 100 atoms): 26 to 33 s each on one H100."]}